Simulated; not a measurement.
{"material": "amorphous Mg₀.₅Ti₀.₅O₁.₂₉N₀.₁₄ on SiGe₃", "family": "amorphous insulators on silicon, germanium and other cubic channels", "design": {"channel": "SiGe3", "host": "Mg", "guest": "Ti", "share": 0.5, "nitrogen": 0.1}, "what": "one periodic stack of amorphous Mg₀.₅Ti₀.₅O₁.₂₉N₀.₁₄ and SiGe₃(001), with two interfaces", "formula": "Mg29Ti29Ge64N10O88Si24", "method": "A stack is periodic, with two abrupt interfaces on SiGe₃(001), and has no native oxide, interlayer, hydrogen or fixed charge. The insulator has just enough extra anions to take the electrons of the faces' cut bonds. The channel is an unstrained, ordered cell of eight atoms, and not a random alloy. The insulator was melted and quenched between the faces by the learned potential PET-MAD, with every mass set to 25 u, under restraints that keep the channel whole, its back bonds free of anions, the anions apart and the film unpolarised. Then r²SCAN relaxed it for up to about eight steps at one k-point, with the channel's inner planes held, and lined up the two sides by the potentials at their atoms. The insulator's edges are medians over 6 cells of the glass alone, which PET-MAD quenched and r²SCAN relaxed. They are from PBE0 with 1/ε∞ of exact exchange, in one snapshot of PET-MAD's zero-point and 300 K vibrations. The channel's edges are HSE06's at r²SCAN's lattice, with the valence edge raised as spin–orbit coupling raises r²SCAN's. The code is our DFT code, but for the channel's lattice and spin–orbit shift and the glass's ε∞, which are VASP's.", "check_against_measurements": {"summary": "This method failed its check, against internal photoemission from one group on 12 channels and photoemission from seven groups on silicon. Between channels, a change in the insulator's conduction edge over the channel's valence edge was 0.68 eV off (root mean square), where 0.5 was allowed and predicting no change gives 0.70. A change of insulator was 0.69 eV off for electrons, against 0.64, and 0.87 for holes, against 0.92. Without silica, both were about twice as far off as predicting no change. Against internal photoemission, the conduction edges of insulators other than silica lay 0.5 eV too low on silicon, on average, and 0.5 eV too high on germanium. Barriers for holes were 0.7 eV too high on average, and Al₂O₃'s and HfO₂'s on silicon 0.9 to 2.3 eV too high. Nine of the alloy channels weren't compared, SiGe among them. The channel's gap, which the barrier for electrons subtracts, is unchecked, as are the density, the permittivity and the bonds.", "properties": {}}, "caveats": ["The potential feels no long-range field, and it sets where the ions near the interface end up, and so the interface's dipole. Melting eight pairs again in r²SCAN moved their mean barriers by up to 0.7 eV, and the standard errors leave that out.", "A stack has a gap if r²SCAN gives it over 0.3 eV at its one k-point. The others are averaged in, and the mean is unsound if they are the majority.", "By our own rule, a cell is partly crystallised if its cations' strongest Bragg peak is over half a perfect crystal's. Glassy ones have 0.15 to 0.4 of it, and some lie between.", "The hybrid's gaps of these glasses can miss those of real films by about 2 eV either way. Silica's is 9.9 eV against a measured 8.9 (Afanas'ev and Stesmans, 2000)."], "this_stack": {"electron_barrier_ev": 1.29, "hole_barrier_ev": 2.644, "r2scan_gap_at_one_k_point_ev": 1.076}, "mean_of_all_stacks": {"electron_barrier_ev": 1.401, "hole_barrier_ev": 2.536, "percent_with_a_gap": 100.0}, "partly_crystallised": false, "strongest_bragg_peak_of_the_cations": 0.184, "mean_atom_of_the_channel_faces": {"bonds_to_insulator_anions": 2.0, "bonds_to_insulator_cations": 0.125, "bonds_along_the_face": 0.0, "share_with_under_four_bonds": 0.0}, "largest_force_left_ev_angstrom": 0.111, "quench_ps": 13.8, "structure_from_learned_potential": {"lattice_angstrom": [[11.229, 0.0, 0.0], [0.0, 11.229, 0.0], [0.0, 0.0, 31.607]], "sites_fractional": [["Ge", 0.0215, 0.0487, 0.4407], ["Ge", 0.2451, 0.2313, 0.439], ["Ge", 0.988, 0.4684, 0.4355], ["Ge", 0.2377, 0.7871, 0.4473], ["Ge", 0.4846, 0.961, 0.4472], ["Ge", 0.7599, 0.279, 0.4477], ["Ge", 0.5285, 0.5217, 0.4524], ["Ge", 0.7409, 0.7358, 0.4423], ["Ge", 0.3849, 0.1117, 0.4005], ["Ge", 0.3601, 0.6226, 0.4089], ["Ge", 0.8588, 0.1294, 0.4002], ["Ge", 0.8776, 0.6226, 0.3982], ["Si", 0.1292, 0.3623, 0.3925], ["Si", 0.123, 0.8968, 0.3971], ["Si", 0.6262, 0.3876, 0.4012], ["Si", 0.6226, 0.8672, 0.3982], ["Si", 0.2543, 0.003, 0.3542], ["Si", 0.2495, 0.5003, 0.3569], ["Si", 0.7434, 0.9965, 0.3566], ["Si", 0.7496, 0.5007, 0.3553], ["Ge", 0.9929, 0.2449, 0.3537], ["Ge", 0.0039, 0.7563, 0.3565], ["Ge", 0.5039, 0.2534, 0.3582], ["Ge", 0.4918, 0.7419, 0.3579], ["Ge", 0.1264, 0.1236, 0.3109], ["Ge", 0.3736, 0.3764, 0.3109], ["Ge", 0.1264, 0.6236, 0.3109], ["Ge", 0.3736, 0.8764, 0.3109], ["Ge", 0.6264, 0.1236, 0.3109], ["Ge", 0.8736, 0.3764, 0.3109], ["Ge", 0.6264, 0.6236, 0.3109], ["Ge", 0.8736, 0.8764, 0.3109], ["Ge", 0.0014, 0.9986, 0.2655], ["Ge", 0.2486, 0.2514, 0.2655], ["Ge", 0.0014, 0.4986, 0.2655], ["Ge", 0.2486, 0.7514, 0.2655], ["Ge", 0.5014, 0.9986, 0.2655], ["Ge", 0.7486, 0.2514, 0.2655], ["Ge", 0.5014, 0.4986, 0.2655], ["Ge", 0.7486, 0.7514, 0.2655], ["Ge", 0.3736, 0.1236, 0.2211], ["Ge", 0.3736, 0.6236, 0.2211], ["Ge", 0.8736, 0.1236, 0.2211], ["Ge", 0.8736, 0.6236, 0.2211], ["Si", 0.1264, 0.3764, 0.2211], ["Si", 0.1264, 0.8764, 0.2211], ["Si", 0.6264, 0.3764, 0.2211], ["Si", 0.6264, 0.8764, 0.2211], ["Si", 0.2486, 0.9986, 0.1776], ["Si", 0.2486, 0.4986, 0.1776], ["Si", 0.7486, 0.9986, 0.1776], ["Si", 0.7486, 0.4986, 0.1776], ["Ge", 0.0014, 0.2514, 0.1776], ["Ge", 0.0014, 0.7514, 0.1776], ["Ge", 0.5014, 0.2514, 0.1776], ["Ge", 0.5014, 0.7514, 0.1776], ["Ge", 0.1264, 0.1236, 0.1332], ["Ge", 0.3736, 0.3764, 0.1332], ["Ge", 0.1264, 0.6236, 0.1332], ["Ge", 0.3736, 0.8764, 0.1332], ["Ge", 0.6264, 0.1236, 0.1332], ["Ge", 0.8736, 0.3764, 0.1332], ["Ge", 0.6264, 0.6236, 0.1332], ["Ge", 0.8736, 0.8764, 0.1332], ["Ge", 0.0022, 0.9985, 0.0848], ["Ge", 0.2493, 0.2526, 0.0854], ["Ge", 0.0068, 0.4968, 0.085], ["Ge", 0.253, 0.7503, 0.0869], ["Ge", 0.5059, 0.9934, 0.0891], ["Ge", 0.7556, 0.2468, 0.0888], ["Ge", 0.5044, 0.4965, 0.0866], ["Ge", 0.7543, 0.7484, 0.0851], ["Ge", 0.3756, 0.1134, 0.0464], ["Ge", 0.3886, 0.6306, 0.0418], ["Ge", 0.8791, 0.1309, 0.0403], ["Ge", 0.8725, 0.6141, 0.0388], ["Si", 0.1452, 0.3879, 0.037], ["Si", 0.1302, 0.8729, 0.0412], ["Si", 0.6343, 0.369, 0.0455], ["Si", 0.6417, 0.8886, 0.0429], ["Si", 0.2754, 0.9765, 0.0004], ["Si", 0.2671, 0.5288, 0.9921], ["Si", 0.7425, 0.0233, 0.9963], ["Si", 0.7577, 0.4698, 0.9967], ["Ge", 0.9865, 0.2851, 0.997], ["Ge", 0.0331, 0.7167, 0.9975], ["Ge", 0.5268, 0.2173, 0.0059], ["Ge", 0.5031, 0.7827, 0.9974], ["N", 0.2685, 0.0941, 0.6335], ["Ti", 0.1602, 0.4614, 0.7008], ["Ti", 0.5398, 0.6461, 0.6005], ["O", 0.1024, 0.6198, 0.5812], ["Mg", 0.9801, 0.0204, 0.7639], ["Mg", 0.2392, 0.7488, 0.8297], ["Ti", 0.5983, 0.3515, 0.7874], ["O", 0.4866, 0.9521, 0.7776], ["Mg", 0.2887, 0.9805, 0.78], ["Ti", 0.871, 0.2553, 0.6146], ["O", 0.0995, 0.9292, 0.7215], ["O", 0.2475, 0.0342, 0.9542], ["O", 0.8478, 0.8296, 0.8715], ["O", 0.45, 0.2641, 0.9599], ["O", 0.2511, 0.486, 0.5354], ["O", 0.3303, 0.4531, 0.7194], ["O", 0.2358, 0.9394, 0.8438], ["N", 0.5988, 0.7061, 0.6537], ["O", 0.3594, 0.5155, 0.9522], ["Ti", 0.9303, 0.7298, 0.8316], ["O", 0.8161, 0.9591, 0.9607], ["N", 0.1146, 0.1639, 0.4652], ["Mg", 0.3976, 0.3778, 0.5365], ["Mg", 0.9296, 0.8938, 0.9223], ["O", 0.7923, 0.3605, 0.5782], ["Ti", 0.9962, 0.9007, 0.6744], ["Mg", 0.1503, 0.4089, 0.5929], ["O", 0.407, 0.9646, 0.9039], ["N", 0.1079, 0.7909, 0.6536], ["Mg", 0.3777, 0.1313, 0.9277], ["O", 0.3104, 0.8468, 0.596], ["O", 0.9016, 0.7667, 0.7064], ["Ti", 0.197, 0.7959, 0.7119], ["O", 0.9961, 0.458, 0.7093], ["O", 0.001, 0.7495, 0.9446], ["O", 0.2596, 0.7992, 0.7689], ["O", 0.2719, 0.2728, 0.7833], ["O", 0.8013, 0.7971, 0.4892], ["O", 0.1325, 0.7665, 0.4896], ["Ti", 0.7844, 0.9569, 0.8388], ["O", 0.3943, 0.5974, 0.6128], ["Ti", 0.3843, 0.1908, 0.6144], ["O", 0.1256, 0.0874, 0.7922], ["Ti", 0.6043, 0.1868, 0.8724], ["O", 0.8376, 0.6322, 0.6291], ["O", 0.0847, 0.9642, 0.9005], ["O", 0.465, 0.067, 0.5753], ["O", 0.5695, 0.9876, 0.4929], ["O", 0.5501, 0.2826, 0.5627], ["O", 0.4417, 0.1885, 0.8739], ["O", 0.6549, 0.1231, 0.7076], ["Mg", 0.3877, 0.4392, 0.6506], ["O", 0.8699, 0.3885, 0.9811], ["O", 0.5481, 0.7914, 0.5685], ["Mg", 0.3273, 0.6116, 0.7532], ["O", 0.326, 0.0925, 0.7315], ["O", 0.1528, 0.6115, 0.9769], ["Ti", 0.1732, 0.3825, 0.502], ["Mg", 0.5148, 0.4134, 0.9348], ["O", 0.9468, 0.8593, 0.569], ["O", 0.5292, 0.5412, 0.8876], ["N", 0.6665, 0.2224, 0.8181], ["O", 0.0213, 0.2956, 0.6264], ["O", 0.1522, 0.0357, 0.5502], ["O", 0.9144, 0.3176, 0.8578], ["Ti", 0.056, 0.1314, 0.5277], ["Mg", 0.1709, 0.9593, 0.6053], ["O", 0.066, 0.3908, 0.7972], ["O", 0.2011, 0.4844, 0.6477], ["Mg", 0.6645, 0.8596, 0.5239], ["O", 0.6726, 0.8693, 0.7076], ["O", 0.03, 0.247, 0.9451], ["O", 0.9367, 0.8599, 0.7951], ["Mg", 0.7189, 0.4881, 0.8962], ["Mg", 0.8061, 0.8579, 0.7514], ["O", 0.3353, 0.5986, 0.8158], ["N", 0.9217, 0.0792, 0.8457], ["O", 0.1624, 0.2801, 0.7114], ["Ti", 0.5242, 0.808, 0.6894], ["O", 0.6267, 0.644, 0.4651], ["Ti", 0.3566, 0.2516, 0.7255], ["Mg", 0.3293, 0.277, 0.8397], ["Mg", 0.1185, 0.1739, 0.6566], ["Ti", 0.7442, 0.0188, 0.6803], ["O", 0.8111, 0.3838, 0.7898], ["O", 0.8255, 0.8797, 0.6409], ["O", 0.7243, 0.9894, 0.5592], ["O", 0.9322, 0.6092, 0.7886], ["O", 0.1629, 0.6283, 0.7227], ["O", 0.6982, 0.2546, 0.4994], ["Mg", 0.8528, 0.3579, 0.7231], ["O", 0.8761, 0.3811, 0.4618], ["O", 0.6324, 0.1119, 0.9817], ["O", 0.5074, 0.9422, 0.65], ["Ti", 0.6097, 0.5463, 0.719], ["Mg", 0.1065, 0.6382, 0.9104], ["Ti", 0.0873, 0.0632, 0.8511], ["O", 0.7538, 0.6016, 0.7109], ["O", 0.5354, 0.4553, 0.504], ["Ti", 0.9184, 0.4649, 0.8202], ["Ti", 0.6556, 0.3792, 0.5421], ["N", 0.6506, 0.0053, 0.8726], ["O", 0.7726, 0.0437, 0.7866], ["Mg", 0.6117, 0.2865, 0.6843], ["O", 0.9645, 0.0082, 0.4913], ["O", 0.7, 0.8247, 0.7996], ["Ti", 0.4812, 0.5478, 0.8315], ["N", 0.4317, 0.2519, 0.6701], ["Mg", 0.4168, 0.6567, 0.9153], ["O", 0.8477, 0.5609, 0.8612], ["Mg", 0.9685, 0.6191, 0.7293], ["Ti", 0.2449, 0.9097, 0.9014], ["Ti", 0.8598, 0.9901, 0.589], ["O", 0.7884, 0.3307, 0.6615], ["O", 0.9212, 0.1348, 0.5675], ["O", 0.3459, 0.8309, 0.6907], ["O", 0.364, 0.8697, 0.4666], ["O", 0.0974, 0.4624, 0.897], ["Ti", 0.7746, 0.7323, 0.6671], ["O", 0.2633, 0.7479, 0.9017], ["Ti", 0.116, 0.2595, 0.7705], ["Mg", 0.1457, 0.6228, 0.5234], ["O", 0.0763, 0.5116, 0.4796], ["Mg", 0.2345, 0.6816, 0.6173], ["O", 0.9386, 0.2074, 0.7612], ["O", 0.3683, 0.8683, 0.9915], ["O", 0.5333, 0.7725, 0.9407], ["O", 0.8757, 0.9999, 0.7121], ["Mg", 0.6054, 0.1144, 0.5361], ["N", 0.4958, 0.7717, 0.8479], ["O", 0.6301, 0.5254, 0.5793], ["O", 0.5682, 0.4749, 0.6676], ["Mg", 0.9812, 0.7164, 0.6056], ["O", 0.6738, 0.5044, 0.9573], ["O", 0.5883, 0.5336, 0.7865], ["N", 0.3132, 0.3208, 0.4797], ["O", 0.5044, 0.6972, 0.7388], ["Mg", 0.7401, 0.4782, 0.6286], ["O", 0.7894, 0.1074, 0.6326], ["O", 0.1638, 0.2101, 0.8677], ["Mg", 0.6014, 0.0913, 0.7681], ["Ti", 0.049, 0.3166, 0.8932], ["O", 0.5003, 0.2479, 0.7579], ["O", 0.6645, 0.388, 0.7325], ["Ti", 0.5408, 0.8807, 0.8902], ["O", 0.4652, 0.3868, 0.8259], ["O", 0.3241, 0.3327, 0.5941], ["Mg", 0.9698, 0.8434, 0.5078], ["Ti", 0.8437, 0.2043, 0.8112], ["O", 0.1005, 0.2942, 0.5428], ["O", 0.0752, 0.7082, 0.8518], ["Ti", 0.5424, 0.8072, 0.7922], ["Mg", 0.3614, 0.0131, 0.6795], ["O", 0.024, 0.0256, 0.638], ["Ti", 0.4535, 0.9148, 0.5943], ["O", 0.6468, 0.3204, 0.9001]]}, "structure_after_r2scan": {"lattice_angstrom": [[11.229, 0.0, 0.0], [0.0, 11.229, 0.0], [0.0, 0.0, 31.607]], "sites_fractional": [["Ge", 0.0153, 0.0475, 0.4408], ["Ge", 0.2389, 0.2286, 0.4399], ["Ge", 0.9843, 0.468, 0.4355], ["Ge", 0.235, 0.7874, 0.4477], ["Ge", 0.4803, 0.9591, 0.447], ["Ge", 0.7567, 0.2802, 0.446], ["Ge", 0.5247, 0.5236, 0.4505], ["Ge", 0.7372, 0.7345, 0.4427], ["Ge", 0.3811, 0.1123, 0.4015], ["Ge", 0.3549, 0.6221, 0.4095], ["Ge", 0.8553, 0.1278, 0.4002], ["Ge", 0.8761, 0.623, 0.3988], ["Si", 0.1277, 0.3621, 0.3936], ["Si", 0.1212, 0.8968, 0.3979], ["Si", 0.6236, 0.3889, 0.4004], ["Si", 0.6209, 0.8669, 0.3988], ["Si", 0.2533, 0.0022, 0.3542], ["Si", 0.2475, 0.4987, 0.3565], ["Si", 0.7414, 0.9954, 0.356], ["Si", 0.7495, 0.5007, 0.3548], ["Ge", 0.9919, 0.2444, 0.3539], ["Ge", 0.0031, 0.7561, 0.3564], ["Ge", 0.5021, 0.2521, 0.3578], ["Ge", 0.4907, 0.7407, 0.3581], ["Ge", 0.1264, 0.1236, 0.3109], ["Ge", 0.3736, 0.3764, 0.3109], ["Ge", 0.1264, 0.6236, 0.3109], ["Ge", 0.3736, 0.8764, 0.3109], ["Ge", 0.6264, 0.1236, 0.3109], ["Ge", 0.8736, 0.3764, 0.3109], ["Ge", 0.6264, 0.6236, 0.3109], ["Ge", 0.8736, 0.8764, 0.3109], ["Ge", 0.0014, 0.9986, 0.2655], ["Ge", 0.2486, 0.2514, 0.2655], ["Ge", 0.0014, 0.4986, 0.2655], ["Ge", 0.2486, 0.7514, 0.2655], ["Ge", 0.5014, 0.9986, 0.2655], ["Ge", 0.7486, 0.2514, 0.2655], ["Ge", 0.5014, 0.4986, 0.2655], ["Ge", 0.7486, 0.7514, 0.2655], ["Ge", 0.3736, 0.1236, 0.2211], ["Ge", 0.3736, 0.6236, 0.2211], ["Ge", 0.8736, 0.1236, 0.2211], ["Ge", 0.8736, 0.6236, 0.2211], ["Si", 0.1264, 0.3764, 0.2211], ["Si", 0.1264, 0.8764, 0.2211], ["Si", 0.6264, 0.3764, 0.2211], ["Si", 0.6264, 0.8764, 0.2211], ["Si", 0.2486, 0.9986, 0.1776], ["Si", 0.2486, 0.4986, 0.1776], ["Si", 0.7486, 0.9986, 0.1776], ["Si", 0.7486, 0.4986, 0.1776], ["Ge", 0.0014, 0.2514, 0.1776], ["Ge", 0.0014, 0.7514, 0.1776], ["Ge", 0.5014, 0.2514, 0.1776], ["Ge", 0.5014, 0.7514, 0.1776], ["Ge", 0.1264, 0.1236, 0.1332], ["Ge", 0.3736, 0.3764, 0.1332], ["Ge", 0.1264, 0.6236, 0.1332], ["Ge", 0.3736, 0.8764, 0.1332], ["Ge", 0.6264, 0.1236, 0.1332], ["Ge", 0.8736, 0.3764, 0.1332], ["Ge", 0.6264, 0.6236, 0.1332], ["Ge", 0.8736, 0.8764, 0.1332], ["Ge", 0.0008, 0.9986, 0.0857], ["Ge", 0.2484, 0.2525, 0.0862], ["Ge", 0.0057, 0.4965, 0.0851], ["Ge", 0.2526, 0.7505, 0.0874], ["Ge", 0.5052, 0.9932, 0.0896], ["Ge", 0.755, 0.2468, 0.089], ["Ge", 0.5037, 0.4962, 0.0874], ["Ge", 0.7541, 0.7479, 0.0861], ["Ge", 0.3735, 0.1135, 0.047], ["Ge", 0.3868, 0.6291, 0.0425], ["Ge", 0.8769, 0.1283, 0.0405], ["Ge", 0.8698, 0.614, 0.0391], ["Si", 0.1424, 0.3841, 0.037], ["Si", 0.1274, 0.8725, 0.0419], ["Si", 0.6315, 0.3688, 0.0458], ["Si", 0.6401, 0.8857, 0.0438], ["Si", 0.2732, 0.975, 0.0021], ["Si", 0.2622, 0.5274, 0.9942], ["Si", 0.7385, 0.0206, 0.9976], ["Si", 0.7556, 0.469, 0.9975], ["Ge", 0.983, 0.2822, 0.9977], ["Ge", 0.0297, 0.7166, 0.9988], ["Ge", 0.5249, 0.2162, 0.0068], ["Ge", 0.4997, 0.782, 0.9996], ["N", 0.2521, 0.0921, 0.6338], ["Ti", 0.1511, 0.454, 0.7014], ["Ti", 0.5263, 0.6441, 0.5998], ["O", 0.0938, 0.6148, 0.5814], ["Mg", 0.9793, 0.004, 0.7659], ["Mg", 0.227, 0.7475, 0.8309], ["Ti", 0.574, 0.3474, 0.7876], ["O", 0.4756, 0.9503, 0.7804], ["Mg", 0.285, 0.98, 0.7825], ["Ti", 0.8574, 0.2543, 0.6143], ["O", 0.086, 0.9215, 0.7221], ["O", 0.2439, 0.0321, 0.9559], ["O", 0.8359, 0.8229, 0.8731], ["O", 0.448, 0.2615, 0.9605], ["O", 0.2428, 0.4823, 0.5358], ["O", 0.319, 0.4459, 0.721], ["O", 0.2341, 0.9324, 0.8466], ["N", 0.5892, 0.7007, 0.6538], ["O", 0.3532, 0.5122, 0.9541], ["Ti", 0.9174, 0.7175, 0.8337], ["O", 0.8086, 0.9563, 0.9609], ["N", 0.1059, 0.1637, 0.4655], ["Mg", 0.3906, 0.3749, 0.5362], ["Mg", 0.9226, 0.8882, 0.9231], ["O", 0.7804, 0.3598, 0.577], ["Ti", 0.9846, 0.8917, 0.6749], ["Mg", 0.1414, 0.4119, 0.5921], ["O", 0.404, 0.9605, 0.9066], ["N", 0.0944, 0.7834, 0.6547], ["Mg", 0.3764, 0.1271, 0.9295], ["O", 0.2951, 0.8462, 0.5959], ["O", 0.8859, 0.7587, 0.7075], ["Ti", 0.1902, 0.7936, 0.714], ["O", 0.9878, 0.465, 0.7079], ["O", 0.9936, 0.7442, 0.9458], ["O", 0.2488, 0.8017, 0.7701], ["O", 0.2623, 0.2567, 0.7841], ["O", 0.7955, 0.7935, 0.4907], ["O", 0.1296, 0.7668, 0.4904], ["Ti", 0.7774, 0.9513, 0.8402], ["O", 0.3808, 0.5982, 0.6131], ["Ti", 0.3693, 0.1866, 0.6151], ["O", 0.1232, 0.0718, 0.7951], ["Ti", 0.5967, 0.1876, 0.8726], ["O", 0.8249, 0.6297, 0.6274], ["O", 0.0793, 0.9583, 0.9024], ["O", 0.4534, 0.0667, 0.5765], ["O", 0.5621, 0.9858, 0.4938], ["O", 0.5422, 0.28, 0.5602], ["O", 0.434, 0.1851, 0.8748], ["O", 0.644, 0.1178, 0.7087], ["Mg", 0.3751, 0.4333, 0.6493], ["O", 0.8673, 0.3865, 0.9829], ["O", 0.5348, 0.7893, 0.5682], ["Mg", 0.3194, 0.6031, 0.754], ["O", 0.3129, 0.082, 0.7304], ["O", 0.1489, 0.6114, 0.979], ["Ti", 0.1649, 0.3793, 0.502], ["Mg", 0.5114, 0.4114, 0.936], ["O", 0.9401, 0.8583, 0.5701], ["O", 0.5208, 0.5382, 0.8889], ["N", 0.6554, 0.2299, 0.8181], ["O", 0.0059, 0.2937, 0.6272], ["O", 0.1421, 0.0377, 0.55], ["O", 0.9072, 0.3165, 0.8559], ["Ti", 0.0451, 0.1319, 0.5272], ["Mg", 0.1552, 0.9586, 0.6043], ["O", 0.0622, 0.3876, 0.7949], ["O", 0.1925, 0.4767, 0.6485], ["Mg", 0.6564, 0.8577, 0.524], ["O", 0.6594, 0.865, 0.7084], ["O", 0.0183, 0.2426, 0.9449], ["O", 0.9209, 0.8522, 0.7964], ["Mg", 0.7131, 0.4873, 0.8954], ["Mg", 0.7939, 0.8515, 0.7521], ["O", 0.3262, 0.6027, 0.8164], ["N", 0.9131, 0.0725, 0.8477], ["O", 0.1507, 0.2735, 0.7115], ["Ti", 0.5143, 0.8041, 0.6892], ["O", 0.6193, 0.6465, 0.4651], ["Ti", 0.3442, 0.2406, 0.725], ["Mg", 0.3157, 0.268, 0.8409], ["Mg", 0.1013, 0.1699, 0.6569], ["Ti", 0.7366, 0.0154, 0.682], ["O", 0.8156, 0.376, 0.7831], ["O", 0.8137, 0.8758, 0.6423], ["O", 0.7134, 0.9859, 0.5613], ["O", 0.9304, 0.6051, 0.7876], ["O", 0.1597, 0.6261, 0.724], ["O", 0.6932, 0.2537, 0.4978], ["Mg", 0.8219, 0.405, 0.7179], ["O", 0.8732, 0.3796, 0.4617], ["O", 0.6285, 0.1092, 0.9831], ["O", 0.4919, 0.9342, 0.6488], ["Ti", 0.5891, 0.5425, 0.7159], ["Mg", 0.1006, 0.6342, 0.9121], ["Ti", 0.0797, 0.0569, 0.8532], ["O", 0.7415, 0.5815, 0.7076], ["O", 0.5281, 0.4532, 0.5018], ["Ti", 0.9134, 0.4573, 0.8161], ["Ti", 0.6473, 0.3756, 0.5388], ["N", 0.6444, 0.0071, 0.8731], ["O", 0.7591, 0.0455, 0.7894], ["Mg", 0.6012, 0.28, 0.6837], ["O", 0.9557, 0.0078, 0.4915], ["O", 0.6874, 0.8227, 0.8001], ["Ti", 0.4686, 0.5437, 0.8332], ["N", 0.4215, 0.2447, 0.6702], ["Mg", 0.4113, 0.6551, 0.9179], ["O", 0.8389, 0.5595, 0.8581], ["Mg", 0.977, 0.6254, 0.73], ["Ti", 0.2412, 0.9053, 0.9036], ["Ti", 0.8504, 0.988, 0.5905], ["O", 0.7704, 0.335, 0.6605], ["O", 0.9096, 0.1327, 0.5683], ["O", 0.3352, 0.8263, 0.6906], ["O", 0.3616, 0.8675, 0.4676], ["O", 0.0896, 0.4582, 0.8983], ["Ti", 0.7631, 0.7248, 0.6669], ["O", 0.2561, 0.7427, 0.9038], ["Ti", 0.1064, 0.2503, 0.7707], ["Mg", 0.1396, 0.6208, 0.5233], ["O", 0.0684, 0.5113, 0.4807], ["Mg", 0.2227, 0.6824, 0.6178], ["O", 0.9438, 0.1849, 0.7664], ["O", 0.3656, 0.8672, 0.9927], ["O", 0.53, 0.7693, 0.943], ["O", 0.864, 0.9924, 0.7151], ["Mg", 0.5954, 0.1118, 0.5364], ["N", 0.49, 0.7724, 0.8505], ["O", 0.614, 0.5238, 0.5778], ["O", 0.549, 0.4712, 0.6656], ["Mg", 0.9701, 0.7108, 0.6046], ["O", 0.6738, 0.5037, 0.9574], ["O", 0.5747, 0.531, 0.7892], ["N", 0.3044, 0.3121, 0.4828], ["O", 0.4908, 0.6897, 0.7376], ["Mg", 0.7246, 0.4767, 0.6253], ["O", 0.7815, 0.1065, 0.6346], ["O", 0.1526, 0.2067, 0.8681], ["Mg", 0.5901, 0.0888, 0.7696], ["Ti", 0.038, 0.3134, 0.8934], ["O", 0.483, 0.2365, 0.7589], ["O", 0.6373, 0.3867, 0.7325], ["Ti", 0.5386, 0.8791, 0.8925], ["O", 0.4447, 0.3835, 0.8266], ["O", 0.3159, 0.3313, 0.5947], ["Mg", 0.9634, 0.8439, 0.5083], ["Ti", 0.8361, 0.1943, 0.8103], ["O", 0.0891, 0.293, 0.5434], ["O", 0.0639, 0.7039, 0.8535], ["Ti", 0.5304, 0.8044, 0.7943], ["Mg", 0.3468, 0.0054, 0.6782], ["O", 0.0106, 0.019, 0.6388], ["Ti", 0.439, 0.9124, 0.593], ["O", 0.6406, 0.3192, 0.9012]]}, "definitions": "The barrier for holes is the channel's valence edge less the insulator's, and that for electrons is the insulator's conduction edge less the channel's. By our own rule, the glass's valence edge passes over one filled level for every 20 anions, which in oxides usually puts it 0.2 to 0.7 eV under the highest, and with nitrogen can put it further. Its conduction edge passes over up to as many empty levels that are spread over fewer than ten atoms.", "run_times": ["r²SCAN and HSE06 on the channel's crystal in our DFT code (8 atoms): 227 s on 16 vCPUs (AMD EPYC).", "melt, quench and vibrations of the glass with PET-MAD, 6 runs (112 atoms): 2,342 to 2,683 s each on 4 vCPUs (AMD EPYC).", "r²SCAN relaxation of the glass in our DFT code, 6 runs (112 atoms): 168 to 383 s each on 16 vCPUs (AMD EPYC, Intel Xeon).", "levels of the glass in our DFT code, once with HSE06 and twice with dielectric-dependent PBE0, 6 runs (112 atoms): 329 to 801 s each on 16 vCPUs (AMD EPYC, Intel Xeon).", "melt and quench of the insulator on the channel with PET-MAD, 10 runs (244 atoms): 543 to 1,550 s each on 16 vCPUs (AMD EPYC, Intel Xeon).", "r²SCAN relaxation of the stack in our DFT code, 10 runs (244 atoms): 250 to 735 s each on 16 vCPUs (AMD EPYC, Intel Xeon)."]}